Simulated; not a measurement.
{"property": "binding of a point defect to a dislocation", "host": "AlSb", "host_structure": "zinc-blende", "dislocation": "30° Shockley partial", "burgers_vector": "1/6⟨112⟩, 2.52 Å long", "line": "⟨110⟩", "glide_plane": "{111}", "core": "Sb core", "form": "glide set, with its core atoms paired along the line", "defect": "O in place of Sb", "series": ["Substitutes for Sb, and its vacancy, at the 30° Shockley partial (Sb core) in AlSb, by defect", "O in place of Sb at the dislocations of AlSb, by dislocation"], "definition": "The defect's energy in the perfect crystal less that at its best place found at the core, each over the same cell without it, so that a positive value means attraction. The defect is defined by the atoms added and removed, and may take any shape. The main value has the Fermi level at the middle of each method's own gap, and on each side the charge that HSE06 makes stable there, among those found. The cores' own bands keep their filling.", "cell": "A periodic cell of 576 atoms, 17.5 Å long along the line, has two straight dislocations of opposite sign, joined by a ribbon of intrinsic stacking fault. Each lies 21 Å from the nearest other, and the cell was strained to cancel its mean stress, except along the line. The two cores are chemically unlike, and can carry opposite charges, which shifts each one's electrostatic potential. One dislocation takes the defect.", "method": "Plane-wave PAW DFT in our DFT code, at 0 K, with no vibrations or spin–orbit coupling. Every run has a cutoff of 330 eV (the middle of its fade, and below the program's default for many elements), with our DFT code's larger frozen core for Sb, and Gaussian smearing of 0.01 eV. r²SCAN relaxed the structures, at its own lattice. The values in HSE06 and a dielectric-dependent r²SCAN hybrid (9.7% exact exchange, which is 1/ε∞ in r²SCAN) are single points on those. Each supercell's energy follows our DFT code's search for lower electronic states, magnetic ones included. The reference is a perfect supercell of 576 atoms with the same length along the line. Forces are under 0.02 eV/Å, at the k-point (¼, ¼, ¼). Charged cells have Kumagai and Oba's correction, with r²SCAN's static permittivity (a mean of 11.6), and the two cells are aligned by the potential at the atoms farthest from the cores. A charge counts only where our own test finds its carriers bound to the defect, and not spread through the cell or along a core. A carrier that only a hybrid's own relaxation would trap is missed.", "search": "At the core the learned potential PET-MAD made 62 relaxations, from unlike sites and from random leaps. At each charge of the main search another learned potential relaxed 42 starts. DFT relaxed 25 structures: the lowest of those and some sites picked for their strain or bonding, and at other charges its own lowest and some with a bond opened. The perfect crystal was searched likewise, with 13 in DFT.", "known_errors": "This kind of calculation missed its small check against measurements. In Si, r²SCAN binds neutral O 44% and neutral B 90% more strongly than measured, and neutral Au 53% more weakly, though measurements average over sites. A weaker check of sites, mostly against images of nitride alloys, passed with 9 of 10: in eight cases in GaN, AlN and diamond (four from one experiment) r²SCAN puts the solute on the observed side of the core, as its size alone would, and in GaN it picks the dislocation that gathers more Al, but not the one that gathers more Mg. Binding energies in other hosts, and the charge levels, are unchecked. In 15 repeats, a cell with 1.8 times the atoms changed r²SCAN's binding by 0.025 eV (3%) on average, and by up to 0.08 eV (20%) for a charged dopant in GaAs. In 5, a longer line changed it by 0.016 eV (1%) on average. In 29 random cases, two searches from different seeds, one twice as wide and neither with exchanges of atoms, gave main values within 0.05 eV in 25. For a vacancy and an interstitial in SiC they differed by 0.6 and 0.7 eV (19 and 66%). In 6 cases the energy at some charge differed by over 0.1 eV, so the other charges and the levels are less sure. On 67 bindings in 14 semiconductors, r²SCAN in VASP differed by 0.024 eV (2%) on average, and at most by 0.18 eV (43%), for Cu in InP. That leaves out five in which VASP ended in another spin state, and those in which it gave no value. In 58 tests of r²SCAN, PBEsol and RPBE on small cells, these settings gave forces within 0.5% of those at 600 eV with the default cores.", "doubts": ["A charged defect's binding here includes the electrostatic potential of a charged line, which depends on the distance to the other core, and in a real crystal on its screening."], "charge": {"at_the_core": -1, "in_the_perfect_crystal": -1}, "binding_energy_eV": {"r²SCAN": 1.95, "HSE06": 1.94, "dielectric-dependent r²SCAN hybrid": 2.01}, "agreement": "All find attraction. They span 0.07 eV, or 4% of their mean size.", "by_charge": {"+1": {"r²SCAN at the core": "3 Al at 1.90–1.91 Å, 0.0 μB, and metastable, as freeing carriers to a band gains 0.19 eV", "r²SCAN in the perfect crystal": "3 Al at 1.93 Å, 0.0 μB"}, "0": {"r²SCAN at the core": "3 Al at 1.87–1.91 Å, 1.0 μB, and metastable, as freeing carriers to a band gains 0.56 eV", "r²SCAN in the perfect crystal": "3 Al at 1.91 Å, 1.0 μB"}, "−1": {"r²SCAN at the core": "3 Al at 1.88–1.96 Å, 0.0 μB", "r²SCAN in the perfect crystal": "3 Al at 1.87–1.93 Å, 0.0 μB", "binding_eV": {"r²SCAN": 1.95, "HSE06": 1.94}}, "−2": {"r²SCAN at the core": "3 Al at 1.88–1.97 Å, 1.0 μB, but not stable while the clean core is neutral, so the core itself may hold these carriers", "r²SCAN in the perfect crystal": "3 Al at 1.81–1.91 Å, 1.0 μB, and metastable, as freeing carriers to a band gains 0.06 eV"}, "−3": {"r²SCAN at the core": "3 Al at 1.86–1.92 Å, 0.0 μB, but not stable while the clean core is neutral, so the core itself may hold these carriers", "r²SCAN in the perfect crystal": "leaves electrons in a band"}}, "charge_levels": {"about": "Transitions between the charges that count, in eV above the perfect crystal's valence edge, so with no shallow, hydrogen-like ones. HSE06 has only the charges that r²SCAN makes stable in or near its gap, at the core or in the crystal. The core's are given only within the window in which the clean core stays neutral, as judged by the clean array's bands and by opening a bond to trap two carriers.", "r²SCAN": {"crystal's_gap": 1.52, "in_the_perfect_crystal": {"+1/−1": 0.53}, "window": [0.14, 0.78], "at_the_core": "none found", "binding_eV_with_the_Fermi_level_at_the_window's_ends": [1.16, 1.95]}, "HSE06": {"crystal's_gap": 1.79, "in_the_perfect_crystal": {"+1/−1": 0.74}, "window": [0.14, 1.01], "at_the_core": "none found", "binding_eV_with_the_Fermi_level_at_the_window's_ends": [0.74, 1.94]}}, "by_place": {"about": "r²SCAN's binding at each unlike place that it relaxed, with the charge +1 there and in the perfect crystal. It leaves out 7 where the defect didn't hold that charge or the other dislocation changed, which may be lower.", "columns": ["x from the core's middle (Å)", "y", "the clean site's volume (% over the crystal's)", "nearest atoms", "binding (eV)"], "rows": [[0.5, -4.9, -4.5, "3 Al at 1.90–1.91 Å", 0.69], [11.0, 9.6, 0.0, "3 Al at 1.93–1.94 Å", -0.01, "between the dislocations"]]}, "structures_in_r²SCAN": {"about": "Of the main states. Atoms are given in Å from the guest, with z along the line, and at the core y normal to {111}. The crystal's nearest neighbours are 2.68 Å apart. A Löwdin charge depends on its basis, and suits only a comparison of the two places.", "clean_core": {"period_ang": 8.74, "in_8.74_ang_of_line": {"rings_of_3_4_5_or_7_atoms": {"5": 3}, "atoms_without_their_four_usual_neighbours": {"Sb bonded to 3 Al and 1 Sb": 2}}, "shortest_and_longest_bonds_ang": {"Al–Sb": [2.63, 2.77], "Sb–Sb": [2.93, 2.93]}, "least_and_greatest_bond_angle_deg": [92, 124]}, "at_the_core": {"ang_from_the_core's_middle": 1.3, "side": "the extra half-plane's (compressed)", "clean_site's_Voronoi_volume_percent_over_the_crystal's": 7.6, "clean_site's_neighbours": {"Al": 3, "Sb": 1}, "electron's_potential_energy_at_the_clean_site_over_the_far_atoms'_eV": -0.57, "nearest_atoms": "3 Al at 1.88–1.96 Å", "ang_off_its_site": 0.78, "host_atoms_that_moved_over_0.3_bonds": 1, "Lowdin_charge_e": -0.81, "moment_added_to_the_cell_muB": 0.0, "charge_correction_eV": 0.05, "atoms": ["O 0.00 0.00 0.00", "Al 1.62 0.90 -0.32", "Al -0.11 -1.88 0.01", "Al -1.56 0.84 0.83", "Sb -0.33 0.29 3.54", "Sb -3.29 0.34 -1.60", "Sb 3.33 0.32 1.71", "Sb 1.01 -3.08 -2.18", "Sb 1.06 -3.19 2.06", "Sb -2.55 -3.09 0.25", "Sb 3.23 0.34 -2.50", "Sb 1.72 3.65 -0.83", "Sb -1.91 3.65 0.95", "Sb -3.74 0.39 2.55", "Al 2.10 1.23 3.89", "Al 3.55 -2.33 1.96", "Al -2.37 1.22 -3.98"]}, "in_the_perfect_crystal": {"nearest_atoms": "3 Al at 1.87–1.93 Å", "ang_off_its_site": 0.85, "host_atoms_that_moved_over_0.3_bonds": 1, "Lowdin_charge_e": -0.82, "moment_added_to_the_cell_muB": 0.0, "charge_correction_eV": 0.05, "atoms": ["O 0.00 0.00 0.00", "Al 1.60 0.92 0.28", "Al -0.33 -1.82 0.28", "Al -1.56 1.10 -0.33", "Al -1.99 1.41 2.32", "Sb 0.71 -3.12 -1.80", "Sb 3.18 0.37 -1.80", "Sb -0.67 0.47 -3.66", "Sb 0.66 -3.01 2.53", "Sb 3.06 0.38 2.53", "Sb 1.80 3.71 0.46", "Sb -2.90 -2.93 0.46", "Al 3.24 -2.29 -1.80", "Sb -1.79 3.72 -1.54", "Sb -4.11 0.45 -1.54", "Al -0.55 -2.15 -3.97", "Al 1.85 1.24 -3.97", "Sb -0.69 0.49 4.62", "Al 3.22 -2.28 2.64"]}}, "run_times": ["r²SCAN relaxation of the host alone in the dipole's cell, with a search for lower electronic states, in our DFT code (576 atoms): 37 s on one H100.", "a search of a defect's sites and shapes, with the learned potential PET-MAD, 2 runs (576 atoms): 265 to 314 s each on 16 vCPUs (AMD EPYC, Intel Xeon).", "r²SCAN relaxation of the defect in the dipole's cell, with a search for lower electronic states, in our DFT code, 25 runs (576 atoms): 36 to 83 s each on one H100.", "relaxations with a learned potential, and not DFT, 10 runs (576 atoms): 3 to 14 s each on one shared H100.", "r²SCAN relaxation of the host after the guest has left, in the dipole's cell, with a search for lower electronic states, in our DFT code, 6 runs (576 atoms): 37 to 67 s each on one H100.", "HSE06 single point of the defect in the dipole's cell, with a search for lower electronic states, in our DFT code, 3 runs (576 atoms): 66 to 72 s each on one H100.", "HSE06 single point of the host alone in the dipole's cell, with a search for lower electronic states, in our DFT code (576 atoms): 66 s on one H100.", "r²SCAN relaxation of carriers that the clean core traps, in the dipole's cell, with a search for lower electronic states, in our DFT code, 2 runs (576 atoms): 40 to 42 s each on one H100.", "HSE06 single point of carriers that the clean core traps, in the dipole's cell, with a search for lower electronic states, in our DFT code (576 atoms): 70 s on one H100.", "dielectric-dependent r²SCAN hybrid single point of the defect in the dipole's cell, with a search for lower electronic states, in our DFT code (576 atoms): 93 s on one H100.", "dielectric-dependent r²SCAN hybrid single point of the host alone in the dipole's cell, with a search for lower electronic states, in our DFT code (576 atoms): 89 s on one H100.", "r²SCAN relaxation of the host alone in the perfect supercell, with a search for lower electronic states, in our DFT code (576 atoms): 31 s on one H100.", "r²SCAN relaxation of the defect in the perfect supercell, with a search for lower electronic states, in our DFT code, 13 runs (576 atoms): 38 to 284 s each on one H100.", "HSE06 single point of the defect in the perfect supercell, with a search for lower electronic states, in our DFT code, 3 runs (576 atoms): 68 to 78 s each on one H100.", "HSE06 single point of the host alone in the perfect supercell, with a search for lower electronic states, in our DFT code (576 atoms): 67 s on one H100.", "dielectric-dependent r²SCAN hybrid single point of the defect in the perfect supercell, with a search for lower electronic states, in our DFT code (576 atoms): 106 s on one H100.", "dielectric-dependent r²SCAN hybrid single point of the host alone in the perfect supercell, with a search for lower electronic states, in our DFT code (576 atoms): 93 s on one H100."]}